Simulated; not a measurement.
{"step": "cyclo[C(CC)CCHCHCHCH]* → cyclo[C(CC)CCCHCHCH]* + H*", "face": "Ru(10-15)", "about": "Part of a network of reactions for the thermal atomic layer deposition of Ru on itself. The slab was cut from the crystal at rev-vdW-DF2's lattice (a = 2.711, c = 4.276 Å), and is 7.2 Å thick, with its lowest 50% of atoms held. It has narrow (0001) terraces, between steps of both close-packed sorts. In rev-vdW-DF2's tests of this slab with Cl, CO and an adatom, a finer k-mesh than the energies' moved an energy of adsorption by up to 0.01 eV (0.6%), a wider cell (where the site was the same) by 0.01 eV (0.6%), and more held layers by 0.13 eV (7.0%), where the percentages are of those energies' mean size.", "method": "Plane-wave PAW DFT in our DFT code. rev-vdW-DF2 made the structures and vibrations, from starts that learned potentials proposed, and r²SCAN+rVV10, optB88-vdW and RPBE are single points on those structures. optB88-vdW is close kin to rev-vdW-DF2, so their agreement shows little, and RPBE has no dispersion, so it binds large fragments too weakly. A star marks what is adsorbed. Each fragment is alone in its cell on a clean face, where a film that grows is crowded and rough. Energies are electronic, with no zero-point energy unless they say so. The slab is Ru80, with its lowest 40 atoms held, in a cell of 1.35 nm² by 25 Å, with a dipole correction. Its k-mesh is 2×2 shifted for structures and 3×3 for energies, which are extrapolated from a Gaussian smearing of 0.2 eV. Each energy had a search for lower electronic states. rev-vdW-DF2's also tested for a magnet, and the other methods have spin only where it found one. Wavenumbers are with the slab held still, so by the reduced mass the stretch of a bond to one of its atoms is too low, by up to about half where that atom is much the lighter. Reactants and products are each at their lowest found, and apart, from runs that aren't among those timed here. Atoms count as bonded within 1.22 times the sum of their covalent radii plus 0.1 Å, and hollows of different stacking aren't told apart.", "search": "The learned potential PET-MAD began 18 scans and 40 guesses with the bonds half made, and refined the lowest, which it also tried at 24 other places. Another learned potential climbed from 32 copies of the lowest tops. DFT tried 2 of the lowest paths, and a lower one may exist. Moves between sites and conformers are taken to be faster than the step. One calculator jumped between all these structures, which is the likely cause of any warning on its trajectory's energy.", "known_errors": ["Against 15 barriers of small molecules on Ru, Rh, Ir and NiAl, derived from measurements (three are those of functionals that match molecular beams, one of them RPBE), the mean absolute error was 0.41 eV (46% of the mean size) in rev-vdW-DF2, 0.50 (55%) in r²SCAN+rVV10, 0.35 (39%) in optB88-vdW and 0.16 (18%) in RPBE. On average rev-vdW-DF2 put the 7 from the gas 0.56 eV (77%) too low, the 5 splittings on the surface 0.29 eV (31%) too low and the 3 recombinations 0.28 eV (22%) too high. In rev-vdW-DF2, 29 differences between them of over 0.2 eV (0.87 on average) were 58% off, and 86% had the right sign. So rev-vdW-DF2 missed our pass mark (0.2 eV and 25%, with differences under 50% off and 85% right in sign). RPBE met it. Trends between faces are barely tested. No measured case had a halogen, a precursor or a large ligand, or was on Mo or a silicide.", "A random 162 steps were searched again on PET-MAD alone, about three times as hard and from another seed. In rev-vdW-DF2 its top was over 0.1 eV lower (about 14% of a typical barrier) in 24, and that much higher in 11. Only 10 of the lower ones were converged saddles that lead to the products, and those were at most 0.5 eV lower.", "As a test of the program alone, VASP made r²SCAN+rVV10 single points on the same structures for 1099 steps of smaller fragments without spin. Its barriers differed from our DFT code's by a mean 0.004 eV (0.6% of their mean size), and by at most 0.03."], "outcome": "The top is a saddle that was converged on DFT's forces, with a negative curvature along its mode. DFT relaxations from its two sides gave the structures before and after it. Those could stop at 0.05 eV/Å, so either may be a shelf and no true minimum.", "top_above_the_reactants_eV": {"rev-vdW-DF2": 0.65, "r²SCAN+rVV10": 0.68, "optB88-vdW": 0.73, "RPBE": 0.69, "range": "0.08 eV, 12% of their mean size (0.08 eV without RPBE)"}, "reaction_energy_eV": {"rev-vdW-DF2": 0.03, "r²SCAN+rVV10": 0.01, "optB88-vdW": 0.08, "RPBE": 0.05, "range": "0.07 eV, of values near zero (0.07 eV without RPBE)", "signs": "too near zero to tell"}, "rates": {"about": "By transition-state theory, at kT/h over the highest in free energy of the top and the two sides, with no tunnelling, diffusion or count of equivalent paths. Where two fragments meet, a constant is per site, and is to be multiplied by both coverages. The adsorbate's atoms vibrate harmonically on a rigid slab, with imaginary modes and those under 50 cm⁻¹ raised to that, which understates the entropy of what is loosely bound.", "°C": [200, 300, 400], "forward": {"rev-vdW-DF2_zero_point_change_to_the_top_eV": -0.17, "rev-vdW-DF2_prefactor_over_the_top_at_300_°C_per_s": "8.6e+12", "log10_rate_constant_per_s": {"rev-vdW-DF2": [7.7, 8.7, 9.4], "r²SCAN+rVV10": [7.5, 8.5, 9.2], "optB88-vdW": [6.9, 8.1, 8.9], "RPBE": [7.3, 8.4, 9.1], "range": [0.8, 0.6, 0.5], "range_without_RPBE": [0.8, 0.6, 0.5]}}, "backward": {"rev-vdW-DF2_zero_point_change_to_the_top_eV": -0.02, "rev-vdW-DF2_prefactor_over_the_top_at_300_°C_per_s": "7.5e+12", "log10_rate_constant_per_s": {"rev-vdW-DF2": [6.4, 7.5, 8.4], "r²SCAN+rVV10": [5.9, 7.2, 8.1], "optB88-vdW": [6.1, 7.3, 8.2], "RPBE": [6.1, 7.4, 8.2], "range": [0.5, 0.3, 0.3], "range_without_RPBE": [0.5, 0.3, 0.3]}}}, "in_rev-vdW-DF2": {"apart": {"cyclo[C(CC)CCHCHCHCH]*": "C to 2 Ru (×3); C to 1 Ru (×5)", "cyclo[C(CC)CCCHCHCH]*": "C to 3 Ru; C to 2 Ru (×3); C to 1 Ru (×4)", "H*": "H to 2 Ru"}, "along_the_path": {"before": {"eV_against_the_top_on_the_structures_mesh": -0.4, "parting_C5–H6_Å": 1.14, "bonded": "C to 3 Ru; C to 2 Ru (×3); C to 1 Ru (×4)"}, "top": {"eV_against_the_top_on_the_structures_mesh": 0.0, "parting_C5–H6_Å": 1.6, "bonded": "C to 3 Ru; C to 2 Ru (×3); C to 1 Ru (×4); H to 1 Ru"}, "after": {"eV_against_the_top_on_the_structures_mesh": -0.64, "parting_C5–H6_Å": 3.0, "bonded": "C to 3 Ru; C to 2 Ru (×3); C to 1 Ru (×4); H to 3 Ru"}}, "at_the_top": {"bonds_to_the_slab_Å": {"C1–Ru(s)": [2.01, 2.04, 2.13], "C2–Ru(s)": [2.05, 2.27], "C3–Ru(s)": [2.5], "C4–Ru(s)": [2.05, 2.24], "C5–Ru(s)": [2.16, 2.17], "H6–Ru(s)": [1.68], "C7–Ru(s)": [2.38], "C9–Ru(s)": [2.21], "C11–Ru(s)": [2.48]}, "own_bonds_Å": {"C1–C2": 1.4, "C2–C3": 1.46, "C3–C4": 1.47, "C4–C5": 1.44, "C5–C7": 1.47, "C7–C9": 1.44, "C3–C11": 1.44, "C9–C11": 1.43}, "bader_charge_e": -1.49, "bader_charges_e": {"C1": -0.46, "C2": -0.31, "C3": -0.01, "C4": -0.27, "C5": -0.22, "C7": -0.12, "C9": -0.11, "C11": -0.12}, "work_function_eV": {"clean": 4.87, "with_it": 4.47}, "d_band_centre_of_the_bonded_atoms_when_clean_eV": -1.48, "largest_move_of_a_slab_atom_Å": 0.19, "wavenumbers_cm-1": "844i 148 214 249 276 288 314 428 441 454 465 482 508 534 578 619 642 734 766 792 850 926 970 986 1074 1101 1201 1251 1291 1310 1385 1393 1780 2926 3058 3085", "structure_Å": "C1 0.00 0.00 0.01; C2 0.97 -0.81 0.62; C3 0.97 -2.20 1.07; C4 0.07 -3.20 0.49; C5 0.36 -4.61 0.57; H6 -0.86 -5.51 1.06; C7 1.59 -5.03 1.27; H8 1.68 -6.10 1.55; C9 2.36 -4.06 1.99; H10 3.09 -4.39 2.74; C11 2.09 -2.66 1.84; H12 2.65 -1.95 2.45; Ru(s) 0.55 -1.35 -1.54; Ru(s) 0.26 1.39 -1.46; Ru(s) -1.88 -0.22 -0.65; Ru(s) 2.87 -1.07 -0.10; Ru(s) 0.82 -4.03 -1.46; Ru(s) -1.59 -2.94 -0.69; Ru(s) -1.16 -5.62 -0.58; Ru(s) 3.18 -3.85 -0.04"}}, "run_times": ["a search for a fragment's poses with the learned potential PET-MAD (92 atoms): 1,195 s on 16 vCPUs (Intel Xeon).", "a search for a step's saddles with the learned potential PET-MAD (92 atoms): 689 s on 16 vCPUs (AMD EPYC).", "rev-vdW-DF2 search for a saddle and its ends in our DFT code, with the learned potential PET-MAD choosing the steps (92 atoms): 1,140 s on 16 vCPUs (Intel Xeon).", "rev-vdW-DF2 relaxation of a slab in our DFT code (80 atoms): 45 s on 16 vCPUs (AMD EPYC).", "rev-vdW-DF2 single point on a slab in our DFT code, with a search for lower electronic states, 3 runs (80 to 92 atoms): 31 to 1,105 s each on 16 vCPUs (AMD EPYC, Intel Xeon).", "r²SCAN+rVV10 single point on a slab in our DFT code, with a search for lower electronic states, 2 runs (80 to 92 atoms): 170 to 225 s each on 16 vCPUs (AMD EPYC).", "optB88-vdW single point on a slab in our DFT code, with a search for lower electronic states, 2 runs (80 to 92 atoms): 45 to 90 s each on 16 vCPUs (AMD EPYC, Intel Xeon).", "RPBE single point on a slab in our DFT code, with a search for lower electronic states, 2 runs (80 to 92 atoms): 39 to 104 s each on 16 vCPUs (AMD EPYC, Intel Xeon).", "searches for saddles and their ends with a learned potential, and not DFT (92 atoms): 36 s on one shared H100.", "rev-vdW-DF2 force constants of an adsorbate by finite differences in our DFT code, 2 runs (92 atoms): 853 to 963 s each on 16 vCPUs (AMD EPYC)."]}